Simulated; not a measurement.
{"formula": "LaBiF6", "space_group": "Amm2", "property": "Seebeck coefficient against doping and temperature", "of": {"carriers": "holes"}, "method": {"name": "Boltzmann equation at a constant relaxation time, on HSE06's bands with spin–orbit coupling, as our own script fitted them to its levels and r²SCAN's", "program": "The DFT code and BoltzTraP2 26.3.1", "known_error": "In our only tests with gaps over 1 eV in r²SCAN, on three oxides and TiCoSb, whose gaps reach 2.2 eV, it fell short of all 14 measured coefficients, typically by a third."}, "notes": ["BoltzTraP2 interpolated the bands from 232 k-points that symmetry leaves distinct, and misses further points near the edges by about 1 meV.", "Each mass is that of one parabolic band with as many holes and the same conductivity or Seebeck coefficient.", "The values without an axis are for grains of all orientations side by side.", "While one sign of carrier conducts, the coefficient depends on how the relaxation time changes with energy, and not on its length. The second set of values has scattering in proportion to the density of states, which in doped crystals missed measurements by more, nearly always falling short, and sometimes had the wrong sign.", "Doping only moves the Fermi level in the static crystal's bands, which is crude at 10²¹ per cm³. Phonon drag and polarons are left out, and whether the crystal can be so doped or so heated isn't calculated.", "The remaining notes are on the crystal's structure and ground state.", "Without spin–orbit coupling, the gap in r²SCAN of a compound of Pb, Bi or Po can be far wider than the real one, as it is in PbTe and Bi₂Te₃.", "With spin–orbit coupling a gap in r²SCAN is usually too narrow, so it needn't be nearer the real one than the gap without."], "caution": "Some of these results are doubtful; see the notes after them.", "values": {"net_doping_per_cm3": [1e+18, 1e+19, 1e+20, 1e+21], "seebeck_coefficient_microvolt_per_K": {"300 K": [707, 509, 313, 128], "600 K": [774, 575, 377, 180], "900 K": [803, 604, 406, 206]}, "seebeck_coefficient_with_scattering_by_density_of_states_microvolt_per_K": {"300 K": [630, 433, 248, 108], "600 K": [741, 543, 347, 162], "900 K": [786, 588, 390, 197]}, "seebeck_coefficient_by_axis_microvolt_per_K": {"a": {"300 K": [711, 513, 317, 128], "600 K": [771, 573, 374, 176], "900 K": [796, 597, 399, 198]}, "b": {"300 K": [699, 502, 309, 137], "600 K": [789, 590, 393, 200], "900 K": [826, 627, 429, 232]}, "c": {"300 K": [701, 502, 306, 119], "600 K": [768, 570, 372, 177], "900 K": [803, 605, 406, 209]}}, "conductivity_over_relaxation_time_1e18_per_ohm_m_s": {"300 K": [0.013, 0.13, 1.3, 12], "600 K": [0.011, 0.11, 1.1, 11], "900 K": [0.01, 0.1, 1.0, 9.6]}, "conductivity_over_relaxation_time_by_axis_1e18_per_ohm_m_s": {"a": {"300 K": [0.025, 0.25, 2.5, 25], "600 K": [0.023, 0.23, 2.3, 21], "900 K": [0.02, 0.2, 1.9, 18]}, "b": {"300 K": [0.0063, 0.062, 0.61, 5.7], "600 K": [0.0058, 0.058, 0.58, 5.7], "900 K": [0.0056, 0.056, 0.56, 5.5]}, "c": {"300 K": [0.007, 0.07, 0.7, 6.3], "600 K": [0.0059, 0.059, 0.59, 5.5], "900 K": [0.0052, 0.051, 0.51, 4.9]}}, "fermi_level_below_the_valence_band_top_eV": {"300 K": [-0.14, -0.08, -0.02, 0.07], "600 K": [-0.34, -0.22, -0.1, 0.04], "900 K": [-0.56, -0.38, -0.2, -0.01]}, "conductivity_mass_in_electron_masses": {"300 K": [2.2, 2.2, 2.2, 2.3], "600 K": [2.5, 2.5, 2.5, 2.6], "900 K": [2.8, 2.8, 2.8, 2.9]}, "seebeck_mass_in_electron_masses": {"300 K": [5.2, 5.2, 5.3, 4.9], "600 K": [4.4, 4.4, 4.3, 4.0], "900 K": [3.7, 3.7, 3.6, 3.4]}, "highest_power_factor_over_relaxation_time_1e10_W_per_m_K2_s": {"300 K": 21, "600 K": 35, "900 K": 41}, "doping_at_that_power_factor_per_cm3": {"300 K": 7e+20, "600 K": 1e+21, "900 K": 1e+21}, "seebeck_coefficient_at_that_power_factor_microvolt_per_K": {"300 K": 161, "600 K": 180, "900 K": 206}, "gap_of_these_bands_eV": 5.56}, "structure": {"cell": {"a": 7.31, "b": 3.891, "c": 7.818}, "sites": [["La", "2a", 0, 0, 0], ["Bi", "2b", 0.5, 0, 0.4684], ["F", "2a", 0, 0, 0.6919], ["F", "2b", 0.5, 0, 0.752], ["F", "4c", 0.1796, 0, 0.3885], ["F", "4c", 0.3282, 0, 0.0594]], "relaxed_in": "r²SCAN", "starting_structure": "a calculated one, made by putting other elements into a structure from the Materials Project or the Crystallography Open Database and relaxing it with the learned potential PET-OMat"}, "ground_state": {"method": "r²SCAN", "program": "dft", "energy_above_hull_meV_per_atom": 22, "magnetic_order": "none"}, "notes_on_the_results": {"notes": ["The bands are r²SCAN's, corrected by a fit to HSE06's own levels at 50 k-points. Near the edges the fit misses a point that is left out of it by about 3 meV, on average.", "The bands have a gap of 5.56 eV, against a gap of 4.63 eV in r²SCAN with spin–orbit coupling. HSE06 places f bands only roughly, so these results would be unreliable if the narrow f bands of La lay near a band edge, which this calculation doesn't tell.", "Within 0.3 eV of their top, the valence bands have maxima at a point near k = (0.5, 0.53, 0.01) (2 valleys, in one spin–orbit branch), at a point near k = (0.5, 0.56, 0) (2 valleys, in one spin–orbit branch, 0.02 eV lower) and at the zone-boundary point k = (0.5, 0, 1) (one valley, 0.03 eV lower). Here k is in the reciprocal axes of the conventional cell. Valleys with a barrier of under 15 meV between them count as one. Where the coupling parts the spins, a valley that is named for a point may lie beside it.", "The highest power factor is sought among the dopings of 10¹⁷ to 10²¹ per cm³ that give the coefficient the carriers' own sign, and leave the Fermi level within 0.5 eV of the gap. At 600 and 900 K it is still rising at one of those limits."]}, "run_times": {"this_property": ["r²SCAN+SOC single point with band energies, 3 runs (8 atoms, 108 k-points): from 8 s (bands at 99 k-points) to 19 s (bands at 100 k-points) on 16 vCPUs, summing to 43 s.", "r²SCAN+SOC single point with band energies, 3 runs (8 atoms, 108 k-points): from 22 s (bands at 5 k-points) to 29 s (bands at 18 k-points) on 4 vCPUs (Intel Xeon), summing to 79 s.", "Gaussian-process model of a hybrid's correction to the bands, 3 runs: 1 to 2 s each on 4 vCPUs (AMD EPYC), summing to 5 s.", "HSE06+SOC single point with band energies, 2 runs (8 atoms, 75 k-points, light settings): 1.9 min (bands at 14 k-points) and 2.0 min (bands at 18 k-points) on 16 vCPUs (Intel Xeon).", "BoltzTraP2, band interpolation and Boltzmann transport (8 atoms, 4 bands, 232 irreducible k-points): 8 s on 4 vCPUs (AMD EPYC).", "BoltzTraP2, band interpolation and search for valleys (8 atoms, 4 bands, 232 irreducible k-points): 3 s on 4 vCPUs (AMD EPYC).", "Together these used 82 vCPU-minutes."]}}